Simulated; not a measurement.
{"formula": "La4SbPTe2", "space_group": "P2/m", "property": "relaxed structure and formation energy", "method": {"name": "r²SCAN+rVV10", "program": "dft"}, "notes": ["A learned potential took the relaxation's first steps, and DFT finished it. No distortion of lower symmetry was looked for, except any that an order of spins or orbitals brings, so the crystal may be unstable against one.", "The values with spin–orbit coupling rest on a further run, with no atom moved. All the others leave it out.", "The hull is built from a list of measured and predicted phases of these elements, in the same method. Most of those were relaxed by a learned potential and then loosely by DFT, which in a few left the potential's cell as it was.", "The states at the Fermi level are averaged over about 0.1 eV.", "A label such as La1 counts that element's sites, in the structure's order.", "The formation energy is relative to double hcp La, rhombohedral Sb, black P (measured enthalpies usually start from red P or else from white P, which lies higher) and trigonal Te.", "Our list of phases has no other structure of this formula, so none was compared."], "values": {"formation_energy_eV_per_atom": -1.797, "energy_above_hull_meV_per_atom": 22, "cohesive_energy_eV_per_atom": 5.33, "band_gap_eV": 0.0, "states_at_fermi_level_per_eV_per_atom": 0.47, "unenhanced_sommerfeld_coefficient_mJ_per_K2_per_mol_of_atoms": 1.1, "density_g_per_cm3": 6.16, "volume_Å3_per_atom": 32.46, "magnetic_order": "none", "formation_energy_with_spin_orbit_eV_per_atom": -1.795, "band_gap_with_spin_orbit_eV": 0.0, "states_at_fermi_level_with_spin_orbit_per_eV_per_atom": 0.47, "dimensions_of_bonding": 3, "is_polar": false, "nearest_neighbours_Å": {"La–P": 3.03, "La–Sb": 3.16, "La–Te": 3.22}, "neighbours": {"La1": "2 P at 3.04 Å, 1 Sb at 3.17 Å and 3 Te (1 at 3.23 and 2 at 3.34 Å)", "La2": "1 P at 3.03 Å, 2 Sb at 3.16 Å and 3 Te (2 at 3.22 and 1 at 3.36 Å) [LaPTe₃, with angles of 86, 88, 93 and 178°]", "Sb": "6 La (4 at 3.16 and 2 at 3.17 Å) [octahedron, angles 85 to 95°]", "P": "6 La (2 at 3.03 and 4 at 3.04 Å)", "Te1": "6 La (4 at 3.34 and 2 at 3.36 Å)", "Te2": "6 La (4 at 3.22 and 2 at 3.23 Å)"}, "lowest_mixture_of_other_formulas": [{"formula": "La2PTe", "space_group": "R-3m", "share_of_atoms": 0.5, "formation_energy_eV_per_atom": -1.913, "structure_is_from": "Alexandria"}, {"formula": "La2SbTe", "space_group": "R-3m", "share_of_atoms": 0.5, "formation_energy_eV_per_atom": -1.725, "structure_is_by_analogy": true}], "energy_above_that_mixture_meV_per_atom": 22}, "structure": {"cell": {"a": 7.797, "b": 4.474, "c": 7.88, "beta": 109.15}, "sites": [["La", "2m", 0.2712, 0, 0.7759], ["La", "2n", 0.258, 0.5, 0.2324], ["Sb", "1a", 0, 0, 0], ["P", "1e", 0.5, 0.5, 0], ["Te", "1f", 0, 0.5, 0.5], ["Te", "1g", 0.5, 0, 0.5]], "relaxed_in": "r²SCAN+rVV10", "before_relaxation": {"source": "a calculated one from the Alexandria database", "space_group": "P2/m", "cell": {"a": 7.818, "b": 4.486, "c": 7.9, "beta": 109.06}, "sites": [["La", "2m", 0.2725, 0, 0.7771], ["La", "2n", 0.2592, 0.5, 0.232], ["Sb", "1a", 0, 0, 0], ["P", "1e", 0.5, 0.5, 0], ["Te", "1f", 0, 0.5, 0.5], ["Te", "1g", 0.5, 0, 0.5]]}}, "notes_on_the_results": {"notes": ["Through its 2 P and 3 Te, La1 shares edges with 8 La, and corners with 9 La (La–P/Te–La 88 to 180°). Through its 1 P and 3 Te, La2 shares edges with 5 La, and corners with 10 La (La–P/Te–La 88 to 180°). That count leaves out Sb.", "No lower state came from starting with parallel spins."], "on_the_method": {"known_error": "On compounds with a large volume per atom in our tests, it missed measured formation enthalpies by 0.06 eV per atom and volumes by 1.7% on average. Its competing phases and elements may have used any of our builds. Put on one zero, their energies agreed within 0.13 meV per atom in nine of ten, but about one magnetic run in fifty ended in another state."}}, "run_times": {"relaxation_and_ground_state": ["The learned potential PET-MAD, first guess at the structure, which DFT may not use (8 atoms): 10 s on 4 vCPUs (Intel Xeon).", "r²SCAN+rVV10 single point, 2 runs (8 atoms): 15 s (120 k-points, light settings) and 22 s (32 k-points, spin-polarised) on 4 vCPUs (AMD EPYC).", "r²SCAN+rVV10 single point, 3 runs (8 atoms): from 9 s (120 k-points, spin-polarised, light settings) to 15 s (336 k-points) on 16 vCPUs (AMD EPYC), summing to 34 s.", "r²SCAN+rVV10 relaxation (8 atoms, 144 k-points, 5 steps): 14 s on 16 vCPUs (AMD EPYC).", "r²SCAN+rVV10 single point with band energies (8 atoms, 168 k-points, bands at 265 k-points): 19 s on 16 vCPUs (AMD EPYC).", "r²SCAN+rVV10 single point with density of states (8 atoms, 80 k-points, 640-point k-mesh for the density of states): 17 s on 16 vCPUs (Intel Xeon).", "r²SCAN+rVV10+SOC single point with density of states (8 atoms, 80 k-points, 640-point k-mesh for the density of states): 40 s on 16 vCPUs (AMD EPYC).", "Together these used 36 vCPU-minutes."]}}